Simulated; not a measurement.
{"formula": "Pd2Cu3Au", "space_group": "P4/mmm", "property": "orbital make-up of the electronic states", "method": {"name": "r²SCAN, with Löwdin's projections of the states", "program": "our DFT code", "known_error": "In our tests on 61 crystals, our DFT code and VASP agreed within 0.05 eV on a centre and 1 point on a share nine times in ten, but another choice of orbitals often changes a share by 10 to 60% of itself, and typically moves a centre by 0.1 eV, or by 0.3 for an early metal's d and 0.7 for a metal's p."}, "notes": ["Our DFT code projects the states on free atoms' orbitals, made orthogonal by Löwdin's method, and our own script averages over energy, so counts and shares are approximate.", "A shell's centre is the mean energy of the middle 80% of its filled states, over all its element's atoms, and its marks are the means around their 10% and 90% points. Its count includes its share of the bonds, so a formally empty shell has one too.", "Energies are from the Fermi level, and states are counted down to −12 eV. A shell may have gaps between its marks, so its centre is a mean and needn't be a level. Weight in a distant band can pull a mark far out, and the centre too.", "Densities of states are of both spins, and are converged to about 5%, except beside narrow peaks and in dips. Those at the Fermi level are averaged over about 0.1 eV, so beside a steep edge they take in its tail.", "These states are calculated without spin–orbit coupling, which would split Au 5d."], "caution": "Some of these results are doubtful; see the notes after them.", "structure": {"cell": {"a": 3.045, "c": 8.812}, "sites": [["Pd", "2g", 0, 0, 0.1637], ["Cu", "1c", 0.5, 0.5, 0], ["Cu", "2h", 0.5, 0.5, 0.3254], ["Au", "1b", 0, 0, 0.5]], "relaxed_in": "r²SCAN", "starting_structure": "a calculated one from the Alexandria database"}, "values": {"filled_shells": {"Pd 4d": {"electrons_per_atom": 9.5, "centre_eV": -2.64, "lower_mark_eV": -4.6, "upper_mark_eV": -0.8}, "Cu 3d": {"electrons_per_atom": 9.8, "centre_eV": -2.22, "lower_mark_eV": -4.0, "upper_mark_eV": -1.0}, "Au 5d": {"electrons_per_atom": 9.8, "centre_eV": -4.75, "lower_mark_eV": -6.2, "upper_mark_eV": -2.1}}, "states_at_the_fermi_level_per_eV_per_atom": 0.25, "mean_states_per_eV_per_atom_in_ranges_from_the_fermi_level": {"−1.5 to 0 eV": 1.62, "−0.3 to 0 eV": 0.27, "0 to 0.3 eV": 0.24, "0 to 1.5 eV": 0.26}, "shares_at_the_fermi_level_percent": {"Pd 4d": 27, "Cu 3d": 25, "Au 5d": 4, "the rest": 44}, "states_at_the_fermi_level_per_eV_per_atom_of_its_element": {"Pd 4d": 0.2, "Cu 3d": 0.12, "Au 5d": 0.054}}, "ground_state": {"method": "r²SCAN", "program": "our DFT code", "energy_above_hull_meV_per_atom": 15, "magnetic_order": "none"}, "notes_on_the_results": {"notes": ["Within 1.5 eV of the Fermi level the density of states, per eV and atom and averaged over about 0.1 eV, is highest (3.73) at −1.40 eV. It stays above half of that from −2.33 to −1.12 eV, which reaches beyond those 1.5 eV. Within 1.5 eV of the Fermi level it is lowest (0.23) at +0.50 eV.", "The rest of the states lies in shells that aren't named, such as most elements' outer s, or in no orbital, as between the atoms. At the Fermi level it is so large that the named shells are a poor description. Most metals' empty p shells aren't projected on, so their neighbours' counts and shares take in part of that weight.", "The remaining notes are on the crystal's structure and ground state.", "The crystal's relaxation moved far from the starting structure.", "Another structure of this formula, one from Alexandria in space group Cmmm, lies 8 meV per atom below the crystal."]}, "run_times": {"this_property": ["Our DFT code, r²SCAN single point with density of states (6 atoms, 576 k-points, 3,872-point k-mesh for the density of states): 48 s on 4 vCPUs (AMD EPYC)."]}}